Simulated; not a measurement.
{"formula": "BiIn2GaSe6", "space_group": "C2/c", "property": "band gap", "method": {"name": "HSE06, without phonons or spin–orbit coupling, but for the values that name the coupling", "program": "dft", "known_error": "In our tests on 56 compounds of Tl, Pb or Bi, HSE06 without spin–orbit coupling missed the measured gap by 0.5 eV on average, and was usually too wide."}, "notes": ["HSE06's band edges were sought on its k-mesh, at points where the ground state's bands lie at or near their edges, and where its own levels pointed to a narrower gap. So a place that symmetry doesn't fix is usually taken from those bands, and is only rough.", "The change that spin–orbit coupling makes to the gap is from HSE06 made self-consistent with it.", "HSE06's band edges weren't searched for again with the coupling, so its gap with that may really be narrower.", "In our tests on 16 gaps under 4 eV, HSE06 with the coupling was 0.2 eV narrower than measured on average, and it can be 1 eV narrower in an ionic crystal.", "Coordinates of k are in the reciprocal axes of the conventional cell."], "caution": "The crystal's structure or ground state is in some doubt; see the notes after the results.", "values": {"band_gap_eV": 1.84, "gap_type": "indirect", "valence_top_at": "near k = (0.9, 0, −0.54)", "conduction_bottom_at": "near k = (0.26, 0, 0.01)", "least_direct_gap_eV": 1.98, "least_direct_gap_at": "Γ", "band_gap_with_spin_orbit_eV": 1.55, "least_direct_gap_with_spin_orbit_eV": 1.71}, "structure": {"cell": {"a": 12.893, "b": 13.524, "c": 7.109, "beta": 111.88}, "sites": [["Bi", "4e", 0, 0.0943, 0.25], ["In", "8f", 0.1067, 0.4114, 0.1446], ["Ga", "4e", 0, 0.8272, 0.25], ["Se", "8f", 0.1329, 0.0642, 0.6788], ["Se", "8f", 0.1331, 0.2294, 0.0718], ["Se", "8f", 0.1234, 0.4102, 0.5262]], "relaxed_in": "r²SCAN+rVV10", "starting_structure": "a calculated one from the Alexandria database"}, "ground_state": {"method": "r²SCAN+rVV10", "program": "dft", "energy_above_hull_meV_per_atom": 73, "band_gap_eV": 1.44, "band_gap_with_spin_orbit_eV": 1.22, "magnetic_order": "none"}, "notes_on_the_results": {"notes": ["The remaining notes are on the crystal's structure and ground state.", "The crystal's strongest bonds, judged by their lengths, formed layers before its relaxation, and now form a three-dimensional network.", "The ground state's band edges weren't searched for again with spin–orbit coupling, so its gap with that may be too wide."]}, "run_times": {"this_property": ["HSE06 single point with band energies (20 atoms, 24 k-points, bands at 6 k-points): 62 s on 32 vCPUs (AMD EPYC).", "HSE06 single point with band energies (20 atoms, 12 k-points, bands at 3 k-points): 39 s on 16 vCPUs (AMD EPYC).", "HSE06+SOC single point with band energies (20 atoms, 12 k-points, bands at 3 k-points): 3.3 min on 32 vCPUs (AMD EPYC).", "Together these used 2.5 vCPU-hours."]}}